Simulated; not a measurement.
{"formula": "Pd2Zn", "space_group": "Pnma", "property": "Seebeck coefficient against doping and temperature", "of": {"carriers": "holes"}, "method": {"name": "Boltzmann equation at a constant relaxation time, on r²SCAN's bands with spin–orbit coupling", "program": "The DFT code and BoltzTraP2 26.3.1", "known_error": "In our tests on six undoped semimetals at 300 K, it had the wrong sign in four, and missed the measured coefficients by 9 to 177 μV/K. In later tests with the DFT code on ScAs and WSi₂, whose bands overlap by over 1 eV, it had the right signs, and missed their small coefficients by up to 7 μV/K. Our only test on a doped crystal whose bands overlap by over 0.1 eV in r²SCAN was Cu₃SbSe₄, which is really a semiconductor, and there it missed measured coefficients by up to 340 μV/K."}, "notes": ["Each mass is that of one parabolic band with as many holes and the same conductivity or Seebeck coefficient. Those are of the holes alone, and count the undoped crystal's own among them.", "The values without an axis are for grains of all orientations side by side.", "While one sign of carrier conducts, the coefficient depends on how the relaxation time changes with energy, and not on its length. The second set of values has scattering in proportion to the density of states, which in doped crystals missed measurements by more, nearly always falling short, and sometimes had the wrong sign. Among undoped semimetals it had the measured sign in CoSi, NbP, NbAs, TaAs and ScAs, but on r²SCAN's bands not in Fe₂VAl.", "Doping only moves the Fermi level in the static crystal's bands, which is crude at 10²¹ per cm³. Phonon drag and polarons are left out, and whether the crystal can be so doped or so heated isn't calculated."], "caution": "Some of these results are doubtful; see the notes after them.", "values": {"seebeck_coefficient_microvolt_per_K": null}, "structure": {"cell": {"a": 5.349, "b": 4.151, "c": 7.742}, "sites": [["Pd", "4c", 0.0403, 0.25, 0.2233], ["Pd", "4c", 0.1717, 0.25, 0.5692], ["Zn", "4c", 0.1849, 0.25, 0.9006]], "relaxed_in": "r²SCAN", "starting_structure": "a calculated one from the Materials Project"}, "ground_state": {"method": "r²SCAN", "program": "dft", "energy_above_hull_meV_per_atom": 0, "magnetic_order": "none"}, "notes_on_the_results": {"notes": ["The interpolation misses further points by about 17 meV and puts a band edge 47 meV beyond every calculated level, which is more than our check allows. So the figures are only a guide, and aren't counted as this crystal's values.", "The undoped crystal's own electrons and holes change the coefficient by 10 μV/K or more up to 10²¹ per cm³ at 300 K, up to 10²¹ at 600 K and up to 10²¹ at 900 K, and the second set's often at heavier doping and lower temperature too. Those values, of which some even have their sign reversed, hang on the overlap, and on giving electrons and holes the same relaxation time.", "The bands have an overlap of 1.41 eV, against an overlap of 1.37 eV without spin–orbit coupling. A narrow gap or an overlap can change much with the method, and these results with it.", "Within 0.3 eV of their top, the valence bands have maxima at a point near k = (0, 0.21, 0.5) (2 valleys, shared by 2 bands). Here k is in the reciprocal axes of the conventional cell. Valleys with a barrier of under 15 meV between them count as one.", "BoltzTraP2 interpolated the bands from 820 k-points that symmetry leaves distinct, and misses further points in and around the overlap by about 17 meV.", "If the real crystal has a gap, even HSE06 may leave it too narrow or closed, since the structure was relaxed without one, which can move the bonds that set it.", "The undoped values hang on the overlap, and the coefficient above all on the assumption that electrons and holes have the same relaxation time.", "No doping that was calculated gives the coefficient the carriers' own sign, so they have no power factor.", "The remaining notes are on the crystal's structure and ground state.", "Learned potentials relaxed some other structures of this formula and put them higher, and DFT didn't calculate them, so one may still be lower."]}, "run_times": {"this_property": ["r²SCAN+SOC single point with band energies, 7 runs (12 atoms, 320 k-points): from 36 s (bands at 52 k-points) to 65 s (bands at 129 k-points) on 16 vCPUs (AMD EPYC), summing to 6.4 min.", "BoltzTraP2, band interpolation and Boltzmann transport (12 atoms, 20 bands, 820 irreducible k-points): 28 s on 4 vCPUs (AMD EPYC).", "BoltzTraP2, band interpolation and search for valleys (12 atoms, 20 bands, 820 irreducible k-points): 20 s on 4 vCPUs (AMD EPYC).", "Together these used 1.8 vCPU-hours."]}}